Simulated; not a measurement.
{"fragment": "Ti(NH3)I4", "formula": "TiH3NI4", "face": "TiN(100)", "about": "Part of a network of reactions for the thermal atomic layer deposition of TiN on itself. The slab was cut from the crystal at rev-vdW-DF2's lattice (a = 4.230 Å), and is 6.4 Å thick, with its lowest 50% of atoms held and N and Ti outermost. In rev-vdW-DF2 it had the lowest surface energy of 6 endings with the film's own formula, of 6 low-index faces that aren't polar, each in its smallest cell. In rev-vdW-DF2's tests of this slab with Cl, CO and an adatom, a finer k-mesh than the energies' moved an energy of adsorption by up to 0.03 eV (1.4%), a wider cell (where the site was the same) by 0.010 eV (0.5%), and more held layers by 0.12 eV (6.2%), where the percentages are of those energies' mean size. Its low work function can bring the program's warning of density in the vacuum, but 7.5 Å more vacuum moved the energies of NH₃, NH₂ and Br by under 0.001 eV (0.1% of their binding). Vibrations are taken on a rigid slab, so by the reduced mass the stretch of a bond to one of its N, other than H's, can be a quarter or more too low.", "method": "Plane-wave PAW DFT. rev-vdW-DF2 made the structures and vibrations, from starts that learned potentials proposed, and r²SCAN+rVV10, optB88-vdW and RPBE are single points on those structures. optB88-vdW is close kin to rev-vdW-DF2, so their agreement shows little, and RPBE has no dispersion, so it binds large fragments too weakly. A star marks what is adsorbed. Each fragment is alone in its cell on a clean face, where a film that grows is crowded and rough. Energies are electronic, with no zero-point energy unless they say so. The slab is Ti48N48, with its lowest 48 atoms held, in a cell of 1.07 nm² by 25 Å, with a dipole correction. Its k-mesh is 2×2 shifted for structures and 3×3 for energies, which are extrapolated from a Gaussian smearing of 0.2 eV. Each energy had a search for lower electronic states. rev-vdW-DF2's also tested for a magnet, and the other methods have spin only where it found one. Free molecules and solids were relaxed in rev-vdW-DF2 too, in cells and meshes of their own, and each method has one cutoff for them and the slab. Atoms count as bonded within 1.22 times the sum of their covalent radii plus 0.1 Å, and hollows of different stacking aren't told apart. Wavenumbers are with the slab held still, so by the reduced mass the stretch of a bond to one of its atoms is too low, by up to about half where that atom is much the lighter.", "search": "The learned potential PET-MAD relaxed 112 starts, which were made by docking it at random sites. It then tried 96 changes to the lowest. Another learned potential relaxed 144 more starts. DFT relaxed 2 of the proposed structures.", "known_errors": ["Against 9 binding energies of H, O and small molecules on Ru, Rh and Ir, derived from measurements, the mean absolute error was 0.33 eV (29% of the mean size) in rev-vdW-DF2, 0.49 (43%) in r²SCAN+rVV10, 0.33 (29%) in optB88-vdW and 0.29 (25%) in RPBE. In rev-vdW-DF2, all of them were too strong. RPBE's error is mostly that of NH₃ and two alkanes, which it binds too weakly or not at all. In rev-vdW-DF2, 7 differences between them of over 0.2 eV (0.61 on average) were 25% off, and 100% had the right sign. So rev-vdW-DF2 missed our pass mark (0.2 eV and 25%, with differences under 50% off and 85% right in sign). Trends between faces are barely tested. No measured case had a halogen, a precursor or a large ligand, or was on Mo or a compound.", "In all 26 whole reactions that were checked against tabulated enthalpies (of metal halides, carbonyls and RuO₄), all four methods put the way from the gaseous precursor to the film too far uphill, by a mean 1.6 to 1.9 eV a molecule (47% to 57% of the mean size). Their spread doesn't show this error, and how it's shared among the steps is unknown.", "A random 75 early fragments were searched again, about three times as hard and from another seed. In rev-vdW-DF2 that found a state over 0.1 eV lower (3% of a mean formation energy) in 6 of them, by at most 0.8 eV. The larger ones among them had had about 50 to 65 starts on PET-MAD, where later ones have 112."], "first_starts_that_became_something_else_on_PET-MAD": {"Ti(NH3)I3* + I*": 13, "Ti(NH3)I2* + 2 I*": 2, "TiH(NH2)I3* + I*": 1}, "formation_energy_eV": {"reaction": "Ti(solid) + 4 HI(g) + NH3(g) → Ti(NH3)I4* + 2 H2(g)", "rev-vdW-DF2": -9.12, "r²SCAN+rVV10": -10.22, "optB88-vdW": -9.58, "RPBE": -6.55, "range": "3.67 eV, 41% of their mean size (1.10 eV without RPBE)", "signs": "agree"}, "in_rev-vdW-DF2": {"bonded": "Ti to 1 N and 4 Ti; I to 1 Ti (×4)", "bonds_to_the_slab_Å": {"Ti1–N(s)": [2.1], "Ti1–Ti(s)": [3.16, 3.16, 3.16, 3.17], "I2–Ti(s)": [2.87], "I3–Ti(s)": [2.87], "I4–Ti(s)": [2.87], "I5–Ti(s)": [2.87]}, "own_bonds_Å": {"Ti1–I2": 2.83, "Ti1–I3": 2.83, "Ti1–I4": 2.83, "Ti1–I5": 2.83, "Ti1–N6": 2.34, "N6–H7": 1.02, "N6–H8": 1.02, "N6–H9": 1.02}, "bader_charge_e": -0.72, "bader_charges_e": {"Ti1": 1.5, "I2": -0.56, "I3": -0.56, "I4": -0.56, "I5": -0.57, "N6": -1.07, "H7": 0.37, "H8": 0.37, "H9": 0.37}, "work_function_eV": {"clean": 3.17, "with_it": 3.64}, "d_band_centre_of_the_bonded_atoms_when_clean_eV": 0.79, "moment_of_the_cell_μB": 0.58, "largest_move_of_a_slab_atom_Å": 0.22, "wavenumbers_cm-1": "26 35 36 50 67 70 76 91 93 93 97 99 105 183 198 210 210 212 313 568 570 1161 1580 1599 3336 3449 3458", "poses_and_their_eV_above_it_on_the_structures_mesh": [["Ti to 1 N and 4 Ti; I to 1 Ti (×4)", 0.0], ["Ti to 1 Ti; I to 1 Ti (×4)", 1.2]], "structure_Å": "Ti1 0.00 0.00 2.28; I2 2.73 0.56 2.79; I3 -2.73 -0.53 2.79; I4 0.55 -2.73 2.79; I5 -0.54 2.73 2.79; N6 -0.01 -0.06 4.63; H7 -0.64 -0.78 4.97; H8 0.93 -0.25 4.99; H9 -0.32 0.84 5.02; Ti(s) -0.42 2.13 -0.02; Ti(s) 2.13 0.43 -0.02; Ti(s) -2.13 -0.43 -0.01; Ti(s) 0.42 -2.13 -0.01; N(s) 0.00 0.00 0.19"}, "run_times": ["a search for a fragment's poses with the learned potential PET-MAD (105 atoms): 511 s on 16 vCPUs (AMD EPYC).", "relaxations with a learned potential, and not DFT (105 atoms): 14 s on one shared H100.", "rev-vdW-DF2 relaxation of a slab, 3 runs (96 to 105 atoms): 72 to 589 s each on 16 vCPUs (AMD EPYC, Intel Xeon).", "rev-vdW-DF2 single point on a slab, with a search for lower electronic states, 2 runs (96 atoms): 53 to 339 s each on 16 vCPUs (AMD EPYC, Intel Xeon).", "r²SCAN+rVV10 single point on a slab, with a search for lower electronic states (96 atoms): 141 s on 16 vCPUs (AMD EPYC).", "optB88-vdW single point on a slab, with a search for lower electronic states (96 atoms): 53 s on 16 vCPUs (AMD EPYC).", "RPBE single point on a slab, with a search for lower electronic states (96 atoms): 125 s on 16 vCPUs (Intel Xeon).", "rev-vdW-DF2 single point on a slab, with a search for lower electronic states (105 atoms): 220 s on 32 vCPUs (Intel Xeon).", "rev-vdW-DF2 force constants of an adsorbate by finite differences in the DFT code, 2 runs (105 atoms): 852 to 968 s each on 16 vCPUs (AMD EPYC, Intel Xeon).", "r²SCAN+rVV10 single point on a slab, with a search for lower electronic states (105 atoms): 719 s on 32 vCPUs (Intel Xeon).", "optB88-vdW single point on a slab, with a search for lower electronic states (105 atoms): 283 s on 32 vCPUs (Intel Xeon).", "RPBE single point on a slab, with a search for lower electronic states (105 atoms): 246 s on 32 vCPUs (Intel Xeon)."]}